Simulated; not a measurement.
{"formula": "Sc2RuCu", "space_group": "P4/mmm", "property": "Bader charges", "method": {"name": "r²SCAN, with Bader's analysis of the density", "program": "our DFT code", "known_error": "In our tests on over 100 crystals, our DFT code's and VASP's mean charges of an element differed by 0.01 e in the median, and by about 0.3 e at most, in perchlorates, where our DFT code's match a calculation with all the electrons."}, "notes": ["A Bader charge is not an oxidation state: in a salt it's usually smaller, and in an alloy it also counts how the atoms share the space.", "Our own script averages the atoms' charges, and gives any maximum of the density on a bond between two like atoms of a non-metal or metalloid to those atoms.", "Electrons between the atoms, as in an electride, count as an atom's unless the density has a maximum there."], "structure": {"cell": {"a": 4.507, "c": 3.256}, "sites": [["Sc", "2e", 0, 0.5, 0.5], ["Ru", "1a", 0, 0, 0], ["Cu", "1c", 0.5, 0.5, 0]], "relaxed_in": "r²SCAN", "starting_structure": "a calculated one from the Open Quantum Materials Database"}, "values": {"mean_charges_e": {"Sc": 1.49, "Ru": -1.78, "Cu": -1.2}, "mean_basin_volumes_Å3": {"Sc": 10.7, "Ru": 24.9, "Cu": 19.9}}, "ground_state": {"method": "r²SCAN", "program": "our DFT code", "energy_above_hull_meV_per_atom": 24, "magnetic_order": "none"}, "notes_on_the_results": {"notes": ["The remaining notes are on the crystal's structure and ground state.", "The crystal lies 24 meV per atom above another structure of this formula, one from OQMD in space group P4/mmm too but with its atoms arranged differently."]}, "run_times": {"this_property": ["Our DFT code, r²SCAN single point with Bader charges (4 atoms, 3,146 k-points): 21 s on 4 vCPUs (AMD EPYC)."]}}